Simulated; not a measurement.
{"formula": "La2Mg3Co2Al", "space_group": "Cm", "property": "relaxed structure and formation energy", "method": {"name": "r²SCAN", "program": "dft", "known_error": "On alloys and other crystals with few anions or none in our tests, it missed measured formation enthalpies by 0.05 eV per atom and volumes by 1.5% on average. Its competing phases and elements may have used any of our builds. Put on one zero, their energies agreed within 0.13 meV per atom in nine of ten, but about one magnetic run in fifty ended in another state."}, "notes": ["A learned potential took the relaxation's first steps, and DFT finished it. No distortion of lower symmetry was looked for, except any that an order of spins or orbitals brings, so the crystal may be unstable against one.", "The hull is built from a list of measured and predicted phases of these elements, in the same method. Most of those were relaxed by a learned potential and then loosely by DFT, which in a few left the potential's cell as it was.", "In our tests the cohesive energies of 22 transition metals missed by 0.4 eV per atom on average, and a compound carries its elements' errors in proportion.", "The states at the Fermi level are averaged over about 0.1 eV.", "A label such as La1 counts that element's sites, in the structure's order.", "Our list of phases has no other structure of this formula, so none was compared.", "r²SCAN puts the magnetic metals Cr, Fe and Co too low in energy beside many of their compounds, so one that has been made can seem unstable, most of all where that element is among its competing phases. In our tests, the formation energies of CoSb, Co₂P, Zr₂Co, HfCo₂, FeGe, FeSi and Cr₃Si lay about 0.1 to 0.2 eV per atom above measured ones, but those of Pt's alloys with Cr or Fe (CrPt₃, FePt, FePt₃ and Fe₃Pt) lay about as far below."], "caution": "Some of these results are doubtful; see the notes after them.", "structure": {"cell": {"a": 9.884, "b": 4.481, "c": 7.66, "beta": 90.4}, "sites": [["La", "2a", 0, 0, 0], ["La", "2a", 0.0813, 0, 0.5146], ["Mg", "2a", 0.3765, 0, 0.3059], ["Mg", "2a", 0.379, 0, 0.7083], ["Mg", "2a", 0.7037, 0, 0.2001], ["Co", "2a", 0.2258, 0, 0.9844], ["Co", "2a", 0.8496, 0, 0.5238], ["Al", "2a", 0.7068, 0, 0.8099]], "relaxed_in": "r²SCAN", "before_relaxation": {"source": "a calculated one from the Open Quantum Materials Database", "space_group": "Cm", "cell": {"a": 9.966, "b": 4.27, "c": 7.958, "beta": 90.19}, "sites": [["La", "2a", 0, 0, 0], ["La", "2a", 0.1063, 0, 0.5194], ["Mg", "2a", 0.3907, 0, 0.311], ["Mg", "2a", 0.3915, 0, 0.7061], ["Mg", "2a", 0.7059, 0, 0.2002], ["Co", "2a", 0.242, 0, 0.9836], ["Co", "2a", 0.8247, 0, 0.5206], ["Al", "2a", 0.7093, 0, 0.8106]]}}, "values": {"formation_energy_eV_per_atom": -0.106, "energy_above_hull_meV_per_atom": 122, "cohesive_energy_eV_per_atom": 3.36, "band_gap_eV": 0.0, "states_at_fermi_level_per_eV_per_atom": 0.63, "unenhanced_sommerfeld_coefficient_mJ_per_K2_per_mol_of_atoms": 1.48, "density_g_per_cm3": 4.85, "volume_Å3_per_atom": 21.2, "magnetic_order": "none", "kind_of_order_is_decided_in_this_method": false, "dimensions_of_bonding": 3, "is_polar": true, "nearest_neighbours_Å": {"La–Co": 2.24, "Co–Al": 2.61, "Mg–Co": 2.61}, "neighbours": {"La1": "1 Co at 2.24 Å, 3 Al (1 at 3.23 and 2 at 3.37 Å), 7 Mg at 3.32 to 3.47 Å and 2 La at 3.81 and 4.02 Å [3 more Co at 3.52 to 3.93 Å]", "La2": "1 Co at 2.29 Å, 8 Mg at 3.29 to 3.51 Å, 2 Al at 3.41 Å and 2 La at 3.81 and 4.02 Å [3 more Co at 3.47 to 3.86 Å]", "Mg1": "3 Co (2 at 2.81 and 1 at 2.87 Å), 4 Mg (2 at 2.93, 1 at 3.08 and 1 at 3.34 Å) and 5 La (1 at 3.34, 2 at 3.41 and 2 at 3.47 Å)", "Mg2": "3 Co (1 at 2.61 and 2 at 2.66 Å), 3 Al (2 at 2.92 and 1 at 3.33 Å), 1 Mg at 3.08 Å and 5 La (1 at 3.29, 2 at 3.36 and 2 at 3.38 Å)", "Mg3": "3 Co (2 at 2.79 and 1 at 2.86 Å), 3 Mg (2 at 2.93 and 1 at 3.34 Å), 1 Al at 2.99 Å and 5 La (1 at 3.32, 2 at 3.37 and 2 at 3.51 Å)", "Co1": "1 La at 2.24 Å, 4 Mg (1 at 2.61, 2 at 2.79 and 1 at 2.87 Å) and 2 Al at 2.61 Å", "Co2": "1 La at 2.29 Å, 1 Al at 2.62 Å and 5 Mg (2 at 2.66, 2 at 2.81 and 1 at 2.86 Å)", "Al": "3 Co (2 at 2.61 and 1 at 2.62 Å), 4 Mg (2 at 2.92, 1 at 2.99 and 1 at 3.33 Å) and 5 La (1 at 3.23, 2 at 3.37 and 2 at 3.41 Å)"}, "lowest_mixture_of_other_formulas": [{"formula": "LaMg3", "space_group": "Fm-3m", "share_of_atoms": 0.5, "formation_energy_eV_per_atom": -0.152, "structure_is_from": "the Materials Project"}, {"formula": "CoAl", "space_group": "Pm-3m", "share_of_atoms": 0.25, "formation_energy_eV_per_atom": -0.537, "structure_is_from": "the Materials Project"}, {"formula": "LaCo", "space_group": "P6_3/mmc", "share_of_atoms": 0.25, "formation_energy_eV_per_atom": -0.07, "structure_is_from": "our own calculations"}], "energy_above_that_mixture_meV_per_atom": 122}, "notes_on_the_results": {"notes": ["The formation energy is relative to double hcp La, hcp Mg, ferromagnetic fcc Co (lower in r²SCAN than its usual form) and fcc Al.", "A rougher run with a net moment of 1 μB held in the primitive cell lay 10.9 meV per atom lower, so a state with moments probably lies lower. In the run that had moments, the largest on an atom was 1.30 μB.", "This is the lowest state found from 13 collinear starts. With the two compared states relaxed and with the full k-points, this state lies 31 meV per magnetic atom below parallel spins. The atoms that count as magnetic here are half of the Co."]}, "run_times": {"relaxation_and_ground_state": ["The learned potential PET-OMat, first guess at the structure, which DFT may not use (8 atoms): 8 s on 4 vCPUs (Intel Xeon).", "r²SCAN single point (8 atoms, 72 k-points, spin-polarised): 2.8 min on 4 vCPUs (AMD EPYC).", "r²SCAN relaxation, 6 runs: from 26 s (8 atoms, 240 k-points, 8 steps) to 14 min (32 atoms, 70 k-points, spin-polarised, 12 steps) on 16 vCPUs (AMD EPYC), summing to 27 min.", "r²SCAN single point (8 atoms, 288 k-points, light settings): 21 s on 4 vCPUs (AMD EPYC).", "r²SCAN single point, 20 runs: from 15 s (8 atoms, 320 k-points, spin-polarised, light settings) to 1.9 min (16 atoms, 192 k-points, spin-polarised, light settings) on 16 vCPUs (AMD EPYC), summing to 13 min.", "r²SCAN single point with band energies (8 atoms, 288 k-points, bands at 377 k-points): 17 s on 16 vCPUs (AMD EPYC).", "Together these used 11 vCPU-hours."]}}